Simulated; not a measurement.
{"formula": "PdGaSi", "space_group": "F-43m", "property": "orbital make-up of the electronic states", "method": {"name": "r²SCAN, with Löwdin's projections of the states", "program": "our DFT code", "known_error": "In our tests on 61 crystals, our DFT code and VASP agreed within 0.05 eV on a centre and 1 point on a share nine times in ten, but another choice of orbitals often changes a share by 10 to 60% of itself, and typically moves a centre by 0.1 eV, or by 0.3 for an early metal's d and 0.7 for a metal's p."}, "notes": ["Our DFT code projects the states on free atoms' orbitals, made orthogonal by Löwdin's method, and our own script averages over energy, so counts and shares are approximate.", "A shell's centre is the mean energy of the middle 80% of its filled states, over all its element's atoms, and its marks are the means around their 10% and 90% points. Its count includes its share of the bonds, so a formally empty shell has one too.", "Energies are from the Fermi level, and states are counted down to −12 eV, or −17 for Ga 4s, Ga 4p and Si 3p. A shell may have gaps between its marks, so its centre is a mean and needn't be a level. Weight in a distant band can pull a mark far out, and the centre too.", "Densities of states are of both spins, and are converged to about 5%, except beside narrow peaks and in dips. Those at the Fermi level are averaged over about 0.1 eV, so beside a steep edge they take in its tail.", "The rest of the states lies in shells that aren't named, such as most elements' outer s, or in no orbital, as between the atoms. Most metals' empty p shells aren't projected on, so their neighbours' counts and shares take in part of that weight."], "values": {"filled_shells": {"Pd 4d": {"electrons_per_atom": 9.2, "centre_eV": -4.41, "lower_mark_eV": -6.3, "upper_mark_eV": -2.6}, "Ga 4s": {"electrons_per_atom": 1.1, "centre_eV": -6.77, "lower_mark_eV": -10.0, "upper_mark_eV": -1.5}, "Ga 4p": {"electrons_per_atom": 2.0, "centre_eV": -4.11, "lower_mark_eV": -9.4, "upper_mark_eV": -0.7}, "Si 3p": {"electrons_per_atom": 2.6, "centre_eV": -3.71, "lower_mark_eV": -7.6, "upper_mark_eV": -0.7}}, "states_at_the_fermi_level_per_eV_per_atom": 0.28, "mean_states_per_eV_per_atom_in_ranges_from_the_fermi_level": {"−1.5 to 0 eV": 0.39, "−0.3 to 0 eV": 0.33, "0 to 0.3 eV": 0.27, "0 to 1.5 eV": 0.25}, "shares_at_the_fermi_level_percent": {"Si 3p": 44, "Ga 4p": 28, "Pd 4d": 13, "Ga 4s": 4, "the rest": 10}, "states_at_the_fermi_level_per_eV_per_atom_of_its_element": {"Pd 4d": 0.11, "Ga 4s": 0.032, "Ga 4p": 0.24, "Si 3p": 0.37}}, "structure": {"cell": {"a": 5.834}, "sites": [["Pd", "4a", 0, 0, 0], ["Ga", "4c", 0.25, 0.25, 0.25], ["Si", "4d", 0.75, 0.75, 0.75]], "relaxed_in": "r²SCAN", "starting_structure": "a calculated one from the Open Quantum Materials Database"}, "ground_state": {"method": "r²SCAN", "program": "our DFT code", "energy_above_hull_meV_per_atom": 122, "magnetic_order": "none"}, "notes_on_the_results": {"notes": ["Within 1.5 eV of the Fermi level the density of states, per eV and atom and averaged over about 0.1 eV, is highest (0.46) at the lower end of that range. Within 1.5 eV of the Fermi level it is lowest (0.21) at +0.50 eV."]}, "run_times": {"this_property": ["Our DFT code, r²SCAN single point with density of states (3 atoms, 11×11×11 k-mesh, 20×20×20 k-mesh for the density of states): 22 s on 4 vCPUs (Intel Xeon)."]}}